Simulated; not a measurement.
{"formula": "GeO2", "space_group": "P4_2/mnm", "property": "the elastic constants, and the bulk, shear and Young's moduli, in a hybrid", "method": {"name": "small strains in a hybrid, starting from the crystal as relaxed in r²SCAN0", "program": "dft", "run_in": "r²SCAN0", "as_run": ["The DFT code strained the relaxed crystal in r²SCAN0. Its stresses are corrected for a coarse k-mesh by runs of r²SCAN."], "in_general": "The crystal is strained slightly along each independent direction, in the hybrid that relaxed it and its own magnetic order. Each cell's atoms are relaxed on a coarse k-mesh, and r²SCAN's change of stress on a fine one corrects for that, except in a magnetic or correlated insulator, or where a strain nearly closes r²SCAN's gap. The moduli are Hill's means at 0 K. The DFT code relaxes the crystal and each strained cell's atoms, and gives the stresses. Our own scripts combine them and fit the constants."}, "notes": ["The DFT code strained the relaxed crystal in r²SCAN0. Its stresses are corrected for a coarse k-mesh by runs of r²SCAN."], "values": {"bulk_modulus_in_GPa": 284, "shear_modulus_in_GPa": 166, "Young's_modulus_in_GPa": 418}, "structure": {"cell": {"a": 4.37, "c": 2.844}, "sites": [["Ge", "2a", 0, 0, 0], ["O", "4f", 0.3057, 0.3057, 0]], "relaxed_in": "r²SCAN0", "starting_structure": "a measured one from the Crystallography Open Database"}, "notes_on_the_results": {"notes": ["Elastic constants in GPa (atoms relaxed under strains of about 1%, x along a and y in the plane of a and b): C₁₁ = 375, C₁₂ = 209, C₁₃ = 200, C₃₃ = 654, C₄₄ = 175, C₆₆ = 285.", "A polycrystal, by Hill's mean: bulk modulus 284 GPa, shear modulus 166 GPa, Young's modulus 418 GPa, Poisson's ratio 0.26.", "Held at r²SCAN0's lattice and not its own, and with its atoms relaxed, r²SCAN gives a bulk modulus of 289 GPa and a shear modulus of 154 GPa."]}, "run_times": {"this_calculation": ["r²SCAN relaxation in a fixed cell for the elastic constants, 5 runs (6 atoms, 320 k-points): from 7 s (3 steps) to 23 s (4 steps) on 4 vCPUs (Intel Xeon), summing to 75 s.", "r²SCAN0 relaxation in a fixed cell for the elastic constants, 4 runs (6 atoms, 108 k-points, 3 steps): 18 to 63 s each on 16 vCPUs (AMD EPYC), summing to 2.3 min.", "r²SCAN single point for the elastic constants, 8 runs (6 atoms): from 2 s (108 k-points) to 5 s (320 k-points) on 4 vCPUs (Intel Xeon), summing to 25 s.", "Together these used 43 vCPU-minutes."]}}